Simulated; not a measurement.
{"material": "amorphous Mg₂Y₂O₅ on 4H-SiC", "family": "amorphous insulators on GaN and silicon carbide", "design": {"channel": "4H-SiC", "host": "Y", "guest": "Mg", "share": 0.5, "nitrogen": 0}, "what": "one periodic stack of amorphous Mg₂Y₂O₅ and 4H-SiC(0001), with two interfaces", "formula": "Mg22Y22C120H24O67Si120", "method": "Quenched from the melt with the learned potential PET-MAD, and partly relaxed in r²SCAN with the channel's inner planes held. The barriers use this stack's line-up, HSE06 edges for the channel, and dielectric-dependent PBE0 edges for the vibrating glass. The channel is two mirrored halves, whose backs are capped with hydrogen and face each other across a gap.", "check_against_measurements": {"summary": "Barriers for holes were compared with 18 photoemission values from three groups, mostly of simple oxides on GaN. A change of insulator within one group's values was 0.63 eV off, against 1.03 eV for predicting no change, but among the metal oxides alone it was hardly better than predicting no change. Barriers for electrons failed the same check (1.6 eV off, no better than no change), and oxynitrides, the interface's own dipole and the other properties are unchecked.", "properties": {"barrier for holes": {"bar": "missed, with an error in a change of 0.63 eV, where 0.5 was allowed and predicting no change gives 1.03", "least_change_taken_as_resolved": "0.65 eV"}}, "failed": {"barrier for electrons": "an error in a change of 1.63 eV, against a bar of 0.50 and 1.60 for predicting no change"}}, "known_limit": "Against 12 measured cases on GaN and SiC, ten of this method's conduction edges were within about 0.8 eV, as often high as low. MgO's was about 3 eV too low, and that of an oxide of Al and Ti 1.5 eV too high. So a change in the barrier for electrons between insulators was no better than predicting none.", "caveats": ["By our own rule, a cell is partly crystallised if its cations' strongest Bragg peak is over half a perfect crystal's. Glassy ones have 0.15 to 0.4 of it, and some lie between.", "The hybrid's gaps of these glasses can miss those of real films by about 2 eV either way. Silica's is 9.9 eV against a measured 8.9 (Afanas'ev and Stesmans, 2000), and MgO's barriers on GaN are 2.3 eV for holes and 0.1 for electrons, against a measured 1.2 and 2.8 (Supardan and colleagues, 2019)."], "quench_ps": 13.8, "partly_crystallised": false, "strongest_bragg_peak_of_the_cations": 0.323, "barriers_ev": {"electrons": 0.619, "holes": 1.918}, "r2scan_gap_at_one_k_point_ev": 1.923, "largest_force_left_ev_angstrom": 0.61, "structure_from_learned_potential": {"lattice_angstrom": [[9.228, 5.328, 0.0], [-9.228, 5.328, 0.0], [0.0, 0.0, 44.239]], "sites_fractional": [["Si", 0.999, 0.5024, 0.6201], ["Si", 0.1659, 0.832, 0.6212], ["Si", 0.9995, 0.0022, 0.6203], ["Si", 0.1645, 0.3334, 0.6188], ["Si", 0.331, 0.6708, 0.6193], ["Si", 0.3327, 0.1671, 0.6206], ["Si", 0.4948, 0.4984, 0.6191], ["Si", 0.6661, 0.8369, 0.6182], ["Si", 0.5002, 0.0014, 0.6191], ["Si", 0.6646, 0.3339, 0.6193], ["Si", 0.8292, 0.6651, 0.6201], ["Si", 0.8348, 0.1694, 0.6197], ["C", 0.1639, 0.6679, 0.6054], ["C", 0.3312, 0.9999, 0.6064], ["C", 0.1667, 0.1672, 0.6057], ["C", 0.3308, 0.5016, 0.6054], ["C", 0.4987, 0.8347, 0.6047], ["C", 0.4973, 0.3331, 0.6054], ["C", 0.6637, 0.6662, 0.6059], ["C", 0.8346, 0.0026, 0.6051], ["C", 0.6672, 0.1682, 0.6054], ["C", 0.8323, 0.501, 0.6057], ["C", 0.9986, 0.8332, 0.6069], ["C", 0.9996, 0.336, 0.6055], ["Si", 0.1659, 0.667, 0.5627], ["Si", 0.3326, 0.9998, 0.563], ["Si", 0.1668, 0.1666, 0.5627], ["Si", 0.3329, 0.5003, 0.5625], ["Si", 0.4996, 0.8336, 0.5623], ["Si", 0.4992, 0.333, 0.5626], ["Si", 0.6662, 0.6663, 0.5627], ["Si", 0.8338, 0.0007, 0.5625], ["Si", 0.6669, 0.1669, 0.5626], ["Si", 0.8334, 0.5003, 0.5627], ["Si", 0.9999, 0.8332, 0.5632], ["Si", 0.9998, 0.3339, 0.5626], ["C", 0.1667, 0.5, 0.5484], ["C", 0.3333, 0.8333, 0.5484], ["C", 0.1667, 1.0, 0.5484], ["C", 0.3333, 0.3333, 0.5484], ["C", 0.5, 0.6667, 0.5484], ["C", 0.5, 0.1667, 0.5484], ["C", 0.6667, 0.5, 0.5484], ["C", 0.8333, 0.8333, 0.5484], ["C", 0.6667, 1.0, 0.5484], ["C", 0.8333, 0.3333, 0.5484], ["C", 0.0, 0.6667, 0.5484], ["C", 0.0, 0.1667, 0.5484], ["Si", 0.1667, 0.5, 0.5056], ["Si", 0.3333, 0.8333, 0.5056], ["Si", 0.1667, 1.0, 0.5056], ["Si", 0.3333, 0.3333, 0.5056], ["Si", 0.5, 0.6667, 0.5056], ["Si", 0.5, 0.1667, 0.5056], ["Si", 0.6667, 0.5, 0.5056], ["Si", 0.8333, 0.8333, 0.5056], ["Si", 0.6667, 1.0, 0.5056], ["Si", 0.8333, 0.3333, 0.5056], ["Si", 0.0, 0.6667, 0.5056], ["Si", 0.0, 0.1667, 0.5056], ["C", 0.1667, 0.6667, 0.4914], ["C", 0.3333, 0.0, 0.4914], ["C", 0.1667, 0.1667, 0.4914], ["C", 0.3333, 0.5, 0.4914], ["C", 0.5, 0.8333, 0.4914], ["C", 0.5, 0.3333, 0.4914], ["C", 0.6667, 0.6667, 0.4914], ["C", 0.8333, 0.0, 0.4914], ["C", 0.6667, 0.1667, 0.4914], ["C", 0.8333, 0.5, 0.4914], ["C", 0.0, 0.8333, 0.4914], ["C", 0.0, 0.3333, 0.4914], ["Si", 0.1667, 0.6667, 0.4487], ["Si", 0.3333, 0.0, 0.4487], ["Si", 0.1667, 0.1667, 0.4487], ["Si", 0.3333, 0.5, 0.4487], ["Si", 0.5, 0.8333, 0.4487], ["Si", 0.5, 0.3333, 0.4487], ["Si", 0.6667, 0.6667, 0.4487], ["Si", 0.8333, 0.0, 0.4487], ["Si", 0.6667, 0.1667, 0.4487], ["Si", 0.8333, 0.5, 0.4487], ["Si", 0.0, 0.8333, 0.4487], ["Si", 0.0, 0.3333, 0.4487], ["C", 1.0, 0.5, 0.4346], ["C", 0.1667, 0.8333, 0.4346], ["C", 0.0, 0.0, 0.4346], ["C", 0.1667, 0.3333, 0.4346], ["C", 0.3333, 0.6667, 0.4346], ["C", 0.3333, 0.1667, 0.4346], ["C", 0.5, 0.5, 0.4346], ["C", 0.6667, 0.8333, 0.4346], ["C", 0.5, 1.0, 0.4346], ["C", 0.6667, 0.3333, 0.4346], ["C", 0.8333, 0.6667, 0.4346], ["C", 0.8333, 0.1667, 0.4346], ["Si", 1.0, 0.5, 0.3918], ["Si", 0.1667, 0.8333, 0.3918], ["Si", 0.0, 0.0, 0.3918], ["Si", 0.1667, 0.3333, 0.3918], ["Si", 0.3333, 0.6667, 0.3918], ["Si", 0.3333, 0.1667, 0.3918], ["Si", 0.5, 0.5, 0.3918], ["Si", 0.6667, 0.8333, 0.3918], ["Si", 0.5, 1.0, 0.3918], ["Si", 0.6667, 0.3333, 0.3918], ["Si", 0.8333, 0.6667, 0.3918], ["Si", 0.8333, 0.1667, 0.3918], ["C", 0.1667, 0.6667, 0.3775], ["C", 0.3333, 0.0, 0.3775], ["C", 0.1667, 0.1667, 0.3775], ["C", 0.3333, 0.5, 0.3775], ["C", 0.5, 0.8333, 0.3775], ["C", 0.5, 0.3333, 0.3775], ["C", 0.6667, 0.6667, 0.3775], ["C", 0.8333, 0.0, 0.3775], ["C", 0.6667, 0.1667, 0.3775], ["C", 0.8333, 0.5, 0.3775], ["C", 0.0, 0.8333, 0.3775], ["C", 0.0, 0.3333, 0.3775], ["H", 0.1667, 0.6667, 0.3534], ["H", 0.3333, 0.0, 0.3534], ["H", 0.1667, 0.1667, 0.3534], ["H", 0.3333, 0.5, 0.3534], ["H", 0.5, 0.8333, 0.3534], ["H", 0.5, 0.3333, 0.3534], ["H", 0.6667, 0.6667, 0.3534], ["H", 0.8333, 0.0, 0.3534], ["H", 0.6667, 0.1667, 0.3534], ["H", 0.8333, 0.5, 0.3534], ["H", 0.0, 0.8333, 0.3534], ["H", 0.0, 0.3333, 0.3534], ["Si", 0.0065, 0.504, 0.9993], ["Si", 0.1615, 0.8308, 0.0012], ["Si", 0.9995, 0.0012, 0.9983], ["Si", 0.1699, 0.3365, 0.9978], ["Si", 0.3363, 0.673, 0.9997], ["Si", 0.3387, 0.1677, 0.9982], ["Si", 0.5006, 0.5022, 0.9989], ["Si", 0.6675, 0.8365, 0.0008], ["Si", 0.5036, 0.0024, 0.9999], ["Si", 0.6709, 0.3388, 0.999], ["Si", 0.8347, 0.6705, 0.0023], ["Si", 0.837, 0.1687, 0.9972], ["C", 0.1686, 0.668, 0.0151], ["C", 0.3345, 1.0, 0.0138], ["C", 0.1696, 0.1685, 0.0122], ["C", 0.3341, 0.5029, 0.0134], ["C", 0.502, 0.8367, 0.0149], ["C", 0.503, 0.3359, 0.0137], ["C", 0.6659, 0.6681, 0.0145], ["C", 0.8352, 0.0036, 0.0137], ["C", 0.6709, 0.1708, 0.0131], ["C", 0.8376, 0.5031, 0.0137], ["C", 0.999, 0.8374, 0.0153], ["C", 0.002, 0.3339, 0.0131], ["Si", 0.1671, 0.6665, 0.0571], ["Si", 0.3337, 0.0002, 0.0565], ["Si", 0.1672, 0.1671, 0.0558], ["Si", 0.333, 0.5001, 0.0563], ["Si", 0.5, 0.8338, 0.0571], ["Si", 0.5003, 0.3335, 0.0563], ["Si", 0.6667, 0.6668, 0.0571], ["Si", 0.834, 0.0013, 0.0564], ["Si", 0.6677, 0.1674, 0.0562], ["Si", 0.8341, 0.5006, 0.0568], ["Si", 0.9994, 0.8342, 0.0573], ["Si", 0.0003, 0.333, 0.0561], ["C", 0.1667, 0.5, 0.071], ["C", 0.3333, 0.8333, 0.071], ["C", 0.1667, 1.0, 0.071], ["C", 0.3333, 0.3333, 0.071], ["C", 0.5, 0.6667, 0.071], ["C", 0.5, 0.1667, 0.071], ["C", 0.6667, 0.5, 0.071], ["C", 0.8333, 0.8333, 0.071], ["C", 0.6667, 1.0, 0.071], ["C", 0.8333, 0.3333, 0.071], ["C", 0.0, 0.6667, 0.071], ["C", 0.0, 0.1667, 0.071], ["Si", 0.1667, 0.5, 0.1138], ["Si", 0.3333, 0.8333, 0.1138], ["Si", 0.1667, 1.0, 0.1138], ["Si", 0.3333, 0.3333, 0.1138], ["Si", 0.5, 0.6667, 0.1138], ["Si", 0.5, 0.1667, 0.1138], ["Si", 0.6667, 0.5, 0.1138], ["Si", 0.8333, 0.8333, 0.1138], ["Si", 0.6667, 1.0, 0.1138], ["Si", 0.8333, 0.3333, 0.1138], ["Si", 0.0, 0.6667, 0.1138], ["Si", 0.0, 0.1667, 0.1138], ["C", 0.1667, 0.6667, 0.1281], ["C", 0.3333, 0.0, 0.1281], ["C", 0.1667, 0.1667, 0.1281], ["C", 0.3333, 0.5, 0.1281], ["C", 0.5, 0.8333, 0.1281], ["C", 0.5, 0.3333, 0.1281], ["C", 0.6667, 0.6667, 0.1281], ["C", 0.8333, 0.0, 0.1281], ["C", 0.6667, 0.1667, 0.1281], ["C", 0.8333, 0.5, 0.1281], ["C", 0.0, 0.8333, 0.1281], ["C", 0.0, 0.3333, 0.1281], ["Si", 0.1667, 0.6667, 0.1708], ["Si", 0.3333, 0.0, 0.1708], ["Si", 0.1667, 0.1667, 0.1708], ["Si", 0.3333, 0.5, 0.1708], ["Si", 0.5, 0.8333, 0.1708], ["Si", 0.5, 0.3333, 0.1708], ["Si", 0.6667, 0.6667, 0.1708], ["Si", 0.8333, 0.0, 0.1708], ["Si", 0.6667, 0.1667, 0.1708], ["Si", 0.8333, 0.5, 0.1708], ["Si", 0.0, 0.8333, 0.1708], ["Si", 0.0, 0.3333, 0.1708], ["C", 1.0, 0.5, 0.1849], ["C", 0.1667, 0.8333, 0.1849], ["C", 0.0, 0.0, 0.1849], ["C", 0.1667, 0.3333, 0.1849], ["C", 0.3333, 0.6667, 0.1849], ["C", 0.3333, 0.1667, 0.1849], ["C", 0.5, 0.5, 0.1849], ["C", 0.6667, 0.8333, 0.1849], ["C", 0.5, 1.0, 0.1849], ["C", 0.6667, 0.3333, 0.1849], ["C", 0.8333, 0.6667, 0.1849], ["C", 0.8333, 0.1667, 0.1849], ["Si", 1.0, 0.5, 0.2277], ["Si", 0.1667, 0.8333, 0.2277], ["Si", 0.0, 0.0, 0.2277], ["Si", 0.1667, 0.3333, 0.2277], ["Si", 0.3333, 0.6667, 0.2277], ["Si", 0.3333, 0.1667, 0.2277], ["Si", 0.5, 0.5, 0.2277], ["Si", 0.6667, 0.8333, 0.2277], ["Si", 0.5, 1.0, 0.2277], ["Si", 0.6667, 0.3333, 0.2277], ["Si", 0.8333, 0.6667, 0.2277], ["Si", 0.8333, 0.1667, 0.2277], ["C", 0.1667, 0.6667, 0.2419], ["C", 0.3333, 0.0, 0.2419], ["C", 0.1667, 0.1667, 0.2419], ["C", 0.3333, 0.5, 0.2419], ["C", 0.5, 0.8333, 0.2419], ["C", 0.5, 0.3333, 0.2419], ["C", 0.6667, 0.6667, 0.2419], ["C", 0.8333, 0.0, 0.2419], ["C", 0.6667, 0.1667, 0.2419], ["C", 0.8333, 0.5, 0.2419], ["C", 0.0, 0.8333, 0.2419], ["C", 0.0, 0.3333, 0.2419], ["H", 0.1667, 0.6667, 0.2661], ["H", 0.3333, 0.0, 0.2661], ["H", 0.1667, 0.1667, 0.2661], ["H", 0.3333, 0.5, 0.2661], ["H", 0.5, 0.8333, 0.2661], ["H", 0.5, 0.3333, 0.2661], ["H", 0.6667, 0.6667, 0.2661], ["H", 0.8333, 0.0, 0.2661], ["H", 0.6667, 0.1667, 0.2661], ["H", 0.8333, 0.5, 0.2661], ["H", 0.0, 0.8333, 0.2661], ["H", 0.0, 0.3333, 0.2661], ["O", 0.7651, 0.1623, 0.769], ["O", 0.0909, 0.7404, 0.9067], ["Mg", 0.1361, 0.789, 0.7507], ["Mg", 0.6701, 0.173, 0.9405], ["O", 0.4684, 0.3879, 0.8818], ["Mg", 0.4375, 0.1886, 0.8705], ["O", 0.8567, 0.3925, 0.8145], ["Y", 0.1088, 0.9183, 0.8772], ["O", 0.2936, 0.59, 0.9], ["O", 0.5742, 0.1756, 0.8338], ["Y", 0.9907, 0.8326, 0.6877], ["Y", 0.7696, 0.6426, 0.751], ["O", 0.6412, 0.4975, 0.7097], ["O", 0.8402, 0.1718, 0.6568], ["O", 0.1804, 0.256, 0.797], ["O", 0.0186, 0.5088, 0.9628], ["O", 0.6686, 0.8469, 0.655], ["O", 0.5895, 0.6542, 0.7726], ["O", 0.8205, 0.6604, 0.6577], ["Mg", 0.214, 0.1696, 0.7591], ["O", 0.8485, 0.1279, 0.8504], ["O", 0.6396, 0.8068, 0.9007], ["O", 0.6422, 0.2597, 0.9026], ["O", 0.1562, 0.4755, 0.7047], ["O", 0.721, 0.5789, 0.9157], ["Mg", 0.176, 0.6574, 0.6878], ["O", 0.9437, 0.9641, 0.9009], ["Mg", 0.713, 0.7428, 0.8101], ["Mg", 0.9991, 0.9309, 0.7975], ["Y", 0.8034, 0.3031, 0.866], ["O", 0.8649, 0.5366, 0.8684], ["O", 0.3562, 0.1664, 0.9617], ["O", 0.8167, 0.8261, 0.7178], ["Mg", 0.1261, 0.6044, 0.8817], ["O", 0.6309, 0.9752, 0.7188], ["O", 0.342, 0.3181, 0.7235], ["O", 0.8291, 0.9542, 0.7881], ["Mg", 0.6502, 0.3588, 0.8051], ["Mg", 0.3181, 0.4438, 0.8779], ["Y", 0.025, 0.1745, 0.9267], ["O", 0.9735, 0.6607, 0.7192], ["Y", 0.9285, 0.4047, 0.7653], ["Y", 0.4568, 0.7693, 0.7488], ["O", 0.0862, 0.6307, 0.7815], ["Mg", 0.7961, 0.9264, 0.8683], ["Mg", 0.2625, 0.6634, 0.8071], ["O", 0.0071, 0.0082, 0.6574], ["O", 0.4803, 0.4906, 0.6568], ["Mg", 0.5098, 0.8167, 0.9365], ["Y", 0.3622, 0.0497, 0.8049], ["Mg", 0.6675, 0.1709, 0.7325], ["Y", 0.9576, 0.6245, 0.8231], ["Y", 0.4077, 0.4645, 0.8019], ["Y", 0.7951, 0.7974, 0.9329], ["Y", 0.5101, 0.3571, 0.9304], ["Mg", 0.3179, 0.5137, 0.6764], ["Mg", 0.1909, 0.5224, 0.9397], ["O", 0.1681, 0.825, 0.659], ["Y", 0.4542, 0.7693, 0.8703], ["O", 0.661, 0.8336, 0.9642], ["Mg", 0.5015, 0.3335, 0.6811], ["O", 0.6367, 0.8382, 0.8375], ["O", 0.4461, 0.2678, 0.783], ["O", 0.8844, 0.7287, 0.7914], ["Y", 0.0794, 0.171, 0.8404], ["O", 0.9965, 0.5023, 0.6578], ["O", 0.5058, 0.0022, 0.6559], ["O", 0.9562, 0.9195, 0.841], ["O", 0.1822, 0.7214, 0.8436], ["Y", 0.6877, 0.0364, 0.8115], ["O", 0.9865, 0.9972, 0.9615], ["Mg", 0.6716, 0.0094, 0.6755], ["O", 0.6423, 0.53, 0.8258], ["O", 0.7282, 0.4178, 0.7611], ["O", 0.8365, 0.1671, 0.9595], ["O", 0.293, 0.0799, 0.9019], ["O", 0.5126, 0.0021, 0.9626], ["O", 0.1443, 0.2626, 0.8839], ["O", 0.3399, 0.555, 0.8384], ["O", 0.4429, 0.6245, 0.712], ["O", 0.5213, 0.1965, 0.7131], ["O", 0.9817, 0.4061, 0.9022], ["O", 0.3377, 0.1713, 0.6584], ["Y", 0.8158, 0.4679, 0.691], ["O", 0.0565, 0.1826, 0.7321], ["Mg", 0.9913, 0.3327, 0.6818], ["Y", 0.6329, 0.6812, 0.6876], ["O", 0.2912, 0.8027, 0.7223], ["O", 0.3403, 0.686, 0.963], ["O", 0.4446, 0.9038, 0.9048], ["O", 0.1617, 0.332, 0.6563], ["O", 0.5026, 0.5034, 0.9626], ["Y", 0.8967, 0.5348, 0.9248], ["Mg", 0.5239, 0.3374, 0.7418], ["Mg", 0.671, 0.5279, 0.8712], ["O", 0.6582, 0.3392, 0.6559], ["O", 0.3029, 0.5614, 0.7724], ["O", 0.3223, 0.6722, 0.6559], ["O", 0.257, 0.0853, 0.8421], ["O", 0.1713, 0.9713, 0.7744], ["Mg", 0.2722, 0.4548, 0.7351], ["O", 0.1363, 0.819, 0.9657], ["Y", 0.3051, 0.9431, 0.9348], ["O", 0.8532, 0.3131, 0.7146], ["Y", 0.1673, 0.1774, 0.691], ["Y", 0.3635, 0.9929, 0.6929], ["Y", 0.8412, 0.0266, 0.743], ["O", 0.1738, 0.9969, 0.7111], ["O", 0.6821, 0.3449, 0.9617], ["O", 0.4405, 0.8856, 0.7927], ["O", 0.1678, 0.3418, 0.9604]]}, "structure_after_r2scan": {"lattice_angstrom": [[9.228, 5.328, 0.0], [-9.228, 5.328, 0.0], [0.0, 0.0, 44.239]], "sites_fractional": [["Si", 0.0016, 0.5018, 0.62], ["Si", 0.1696, 0.8324, 0.6209], ["Si", 0.0015, 0.0016, 0.6202], ["Si", 0.1673, 0.3338, 0.6186], ["Si", 0.3332, 0.6704, 0.6195], ["Si", 0.3364, 0.1672, 0.6204], ["Si", 0.4978, 0.4984, 0.6192], ["Si", 0.668, 0.8358, 0.6184], ["Si", 0.5036, 0.0013, 0.6191], ["Si", 0.6668, 0.3339, 0.6195], ["Si", 0.8321, 0.6649, 0.6201], ["Si", 0.8373, 0.1694, 0.6196], ["C", 0.1663, 0.6676, 0.6053], ["C", 0.3344, 0.0001, 0.6063], ["C", 0.169, 0.1671, 0.6059], ["C", 0.3336, 0.5018, 0.6054], ["C", 0.5008, 0.8342, 0.6047], ["C", 0.4999, 0.3334, 0.6053], ["C", 0.6663, 0.6661, 0.6059], ["C", 0.8361, 0.002, 0.6052], ["C", 0.6695, 0.1686, 0.6054], ["C", 0.8345, 0.5006, 0.6057], ["C", 0.0012, 0.8332, 0.6069], ["C", 0.0019, 0.3357, 0.6054], ["Si", 0.1662, 0.6668, 0.5627], ["Si", 0.3332, 0.9998, 0.563], ["Si", 0.1672, 0.1665, 0.5628], ["Si", 0.3333, 0.5004, 0.5626], ["Si", 0.4999, 0.8334, 0.5624], ["Si", 0.4996, 0.3331, 0.5626], ["Si", 0.6665, 0.6663, 0.5628], ["Si", 0.834, 0.0005, 0.5626], ["Si", 0.6673, 0.167, 0.5627], ["Si", 0.8337, 0.5001, 0.5628], ["Si", 0.0003, 0.8331, 0.5633], ["Si", 0.0001, 0.3338, 0.5626], ["C", 0.1667, 0.5, 0.5484], ["C", 0.3333, 0.8333, 0.5484], ["C", 0.1667, 1.0, 0.5484], ["C", 0.3333, 0.3333, 0.5484], ["C", 0.5, 0.6667, 0.5484], ["C", 0.5, 0.1667, 0.5484], ["C", 0.6667, 0.5, 0.5484], ["C", 0.8333, 0.8333, 0.5484], ["C", 0.6667, 1.0, 0.5484], ["C", 0.8333, 0.3333, 0.5484], ["C", 0.0, 0.6667, 0.5484], ["C", 0.0, 0.1667, 0.5484], ["Si", 0.1667, 0.5, 0.5056], ["Si", 0.3333, 0.8333, 0.5056], ["Si", 0.1667, 1.0, 0.5056], ["Si", 0.3333, 0.3333, 0.5056], ["Si", 0.5, 0.6667, 0.5056], ["Si", 0.5, 0.1667, 0.5056], ["Si", 0.6667, 0.5, 0.5056], ["Si", 0.8333, 0.8333, 0.5056], ["Si", 0.6667, 1.0, 0.5056], ["Si", 0.8333, 0.3333, 0.5056], ["Si", 0.0, 0.6667, 0.5056], ["Si", 0.0, 0.1667, 0.5056], ["C", 0.1667, 0.6667, 0.4914], ["C", 0.3333, 0.0, 0.4914], ["C", 0.1667, 0.1667, 0.4914], ["C", 0.3333, 0.5, 0.4914], ["C", 0.5, 0.8333, 0.4914], ["C", 0.5, 0.3333, 0.4914], ["C", 0.6667, 0.6667, 0.4914], ["C", 0.8333, 0.0, 0.4914], ["C", 0.6667, 0.1667, 0.4914], ["C", 0.8333, 0.5, 0.4914], ["C", 0.0, 0.8333, 0.4914], ["C", 0.0, 0.3333, 0.4914], ["Si", 0.1667, 0.6667, 0.4487], ["Si", 0.3333, 0.0, 0.4487], ["Si", 0.1667, 0.1667, 0.4487], ["Si", 0.3333, 0.5, 0.4487], ["Si", 0.5, 0.8333, 0.4487], ["Si", 0.5, 0.3333, 0.4487], ["Si", 0.6667, 0.6667, 0.4487], ["Si", 0.8333, 0.0, 0.4487], ["Si", 0.6667, 0.1667, 0.4487], ["Si", 0.8333, 0.5, 0.4487], ["Si", 0.0, 0.8333, 0.4487], ["Si", 0.0, 0.3333, 0.4487], ["C", 1.0, 0.5, 0.4346], ["C", 0.1667, 0.8333, 0.4346], ["C", 0.0, 0.0, 0.4346], ["C", 0.1667, 0.3333, 0.4346], ["C", 0.3333, 0.6667, 0.4346], ["C", 0.3333, 0.1667, 0.4346], ["C", 0.5, 0.5, 0.4346], ["C", 0.6667, 0.8333, 0.4346], ["C", 0.5, 1.0, 0.4346], ["C", 0.6667, 0.3333, 0.4346], ["C", 0.8333, 0.6667, 0.4346], ["C", 0.8333, 0.1667, 0.4346], ["Si", 1.0, 0.5, 0.3918], ["Si", 0.1667, 0.8333, 0.3918], ["Si", 0.0, 0.0, 0.3918], ["Si", 0.1667, 0.3333, 0.3918], ["Si", 0.3333, 0.6667, 0.3918], ["Si", 0.3333, 0.1667, 0.3918], ["Si", 0.5, 0.5, 0.3918], ["Si", 0.6667, 0.8333, 0.3918], ["Si", 0.5, 1.0, 0.3918], ["Si", 0.6667, 0.3333, 0.3918], ["Si", 0.8333, 0.6667, 0.3918], ["Si", 0.8333, 0.1667, 0.3918], ["C", 0.1667, 0.6667, 0.3775], ["C", 0.3333, 0.0, 0.3775], ["C", 0.1667, 0.1667, 0.3775], ["C", 0.3333, 0.5, 0.3775], ["C", 0.5, 0.8333, 0.3775], ["C", 0.5, 0.3333, 0.3775], ["C", 0.6667, 0.6667, 0.3775], ["C", 0.8333, 0.0, 0.3775], ["C", 0.6667, 0.1667, 0.3775], ["C", 0.8333, 0.5, 0.3775], ["C", 0.0, 0.8333, 0.3775], ["C", 0.0, 0.3333, 0.3775], ["H", 0.1667, 0.6667, 0.3534], ["H", 0.3333, 0.0, 0.3534], ["H", 0.1667, 0.1667, 0.3534], ["H", 0.3333, 0.5, 0.3534], ["H", 0.5, 0.8333, 0.3534], ["H", 0.5, 0.3333, 0.3534], ["H", 0.6667, 0.6667, 0.3534], ["H", 0.8333, 0.0, 0.3534], ["H", 0.6667, 0.1667, 0.3534], ["H", 0.8333, 0.5, 0.3534], ["H", 0.0, 0.8333, 0.3534], ["H", 0.0, 0.3333, 0.3534], ["Si", 0.0058, 0.5024, 0.9998], ["Si", 0.1635, 0.8324, 1.0], ["Si", 0.9966, 0.001, 0.9991], ["Si", 0.1661, 0.3331, 0.9991], ["Si", 0.3323, 0.67, 0.9997], ["Si", 0.3279, 0.1642, 0.9995], ["Si", 0.496, 0.4981, 0.9976], ["Si", 0.6658, 0.8349, 0.9989], ["Si", 0.4991, 0.0031, 0.0007], ["Si", 0.6648, 0.3304, 0.9998], ["Si", 0.8325, 0.6659, 0.0086], ["Si", 0.832, 0.1667, 0.9972], ["C", 0.1668, 0.668, 0.0148], ["C", 0.3307, 0.9994, 0.0145], ["C", 0.1631, 0.166, 0.014], ["C", 0.3328, 0.5013, 0.0132], ["C", 0.5003, 0.8345, 0.0137], ["C", 0.499, 0.3339, 0.0132], ["C", 0.6638, 0.6656, 0.0134], ["C", 0.8307, 0.0007, 0.0133], ["C", 0.6684, 0.1677, 0.0141], ["C", 0.8343, 0.4989, 0.0137], ["C", 0.9979, 0.835, 0.0147], ["C", 0.9984, 0.3321, 0.0133], ["Si", 0.1675, 0.6668, 0.0569], ["Si", 0.3331, 0.9998, 0.0567], ["Si", 0.1657, 0.1668, 0.0565], ["Si", 0.3328, 0.4995, 0.0561], ["Si", 0.5001, 0.8338, 0.0565], ["Si", 0.4992, 0.3329, 0.0561], ["Si", 0.6654, 0.6664, 0.0574], ["Si", 0.8326, 0.001, 0.0561], ["Si", 0.667, 0.1665, 0.0566], ["Si", 0.8336, 0.499, 0.0576], ["Si", 0.0004, 0.8346, 0.0578], ["Si", 0.9997, 0.3325, 0.0562], ["C", 0.1667, 0.5, 0.071], ["C", 0.3333, 0.8333, 0.071], ["C", 0.1667, 1.0, 0.071], ["C", 0.3333, 0.3333, 0.071], ["C", 0.5, 0.6667, 0.071], ["C", 0.5, 0.1667, 0.071], ["C", 0.6667, 0.5, 0.071], ["C", 0.8333, 0.8333, 0.071], ["C", 0.6667, 1.0, 0.071], ["C", 0.8333, 0.3333, 0.071], ["C", 0.0, 0.6667, 0.071], ["C", 0.0, 0.1667, 0.071], ["Si", 0.1667, 0.5, 0.1138], ["Si", 0.3333, 0.8333, 0.1138], ["Si", 0.1667, 1.0, 0.1138], ["Si", 0.3333, 0.3333, 0.1138], ["Si", 0.5, 0.6667, 0.1138], ["Si", 0.5, 0.1667, 0.1138], ["Si", 0.6667, 0.5, 0.1138], ["Si", 0.8333, 0.8333, 0.1138], ["Si", 0.6667, 1.0, 0.1138], ["Si", 0.8333, 0.3333, 0.1138], ["Si", 0.0, 0.6667, 0.1138], ["Si", 0.0, 0.1667, 0.1138], ["C", 0.1667, 0.6667, 0.1281], ["C", 0.3333, 0.0, 0.1281], ["C", 0.1667, 0.1667, 0.1281], ["C", 0.3333, 0.5, 0.1281], ["C", 0.5, 0.8333, 0.1281], ["C", 0.5, 0.3333, 0.1281], ["C", 0.6667, 0.6667, 0.1281], ["C", 0.8333, 0.0, 0.1281], ["C", 0.6667, 0.1667, 0.1281], ["C", 0.8333, 0.5, 0.1281], ["C", 0.0, 0.8333, 0.1281], ["C", 0.0, 0.3333, 0.1281], ["Si", 0.1667, 0.6667, 0.1708], ["Si", 0.3333, 0.0, 0.1708], ["Si", 0.1667, 0.1667, 0.1708], ["Si", 0.3333, 0.5, 0.1708], ["Si", 0.5, 0.8333, 0.1708], ["Si", 0.5, 0.3333, 0.1708], ["Si", 0.6667, 0.6667, 0.1708], ["Si", 0.8333, 0.0, 0.1708], ["Si", 0.6667, 0.1667, 0.1708], ["Si", 0.8333, 0.5, 0.1708], ["Si", 0.0, 0.8333, 0.1708], ["Si", 0.0, 0.3333, 0.1708], ["C", 1.0, 0.5, 0.1849], ["C", 0.1667, 0.8333, 0.1849], ["C", 0.0, 0.0, 0.1849], ["C", 0.1667, 0.3333, 0.1849], ["C", 0.3333, 0.6667, 0.1849], ["C", 0.3333, 0.1667, 0.1849], ["C", 0.5, 0.5, 0.1849], ["C", 0.6667, 0.8333, 0.1849], ["C", 0.5, 1.0, 0.1849], ["C", 0.6667, 0.3333, 0.1849], ["C", 0.8333, 0.6667, 0.1849], ["C", 0.8333, 0.1667, 0.1849], ["Si", 1.0, 0.5, 0.2277], ["Si", 0.1667, 0.8333, 0.2277], ["Si", 0.0, 0.0, 0.2277], ["Si", 0.1667, 0.3333, 0.2277], ["Si", 0.3333, 0.6667, 0.2277], ["Si", 0.3333, 0.1667, 0.2277], ["Si", 0.5, 0.5, 0.2277], ["Si", 0.6667, 0.8333, 0.2277], ["Si", 0.5, 1.0, 0.2277], ["Si", 0.6667, 0.3333, 0.2277], ["Si", 0.8333, 0.6667, 0.2277], ["Si", 0.8333, 0.1667, 0.2277], ["C", 0.1667, 0.6667, 0.2419], ["C", 0.3333, 0.0, 0.2419], ["C", 0.1667, 0.1667, 0.2419], ["C", 0.3333, 0.5, 0.2419], ["C", 0.5, 0.8333, 0.2419], ["C", 0.5, 0.3333, 0.2419], ["C", 0.6667, 0.6667, 0.2419], ["C", 0.8333, 0.0, 0.2419], ["C", 0.6667, 0.1667, 0.2419], ["C", 0.8333, 0.5, 0.2419], ["C", 0.0, 0.8333, 0.2419], ["C", 0.0, 0.3333, 0.2419], ["H", 0.1667, 0.6667, 0.2661], ["H", 0.3333, 0.0, 0.2661], ["H", 0.1667, 0.1667, 0.2661], ["H", 0.3333, 0.5, 0.2661], ["H", 0.5, 0.8333, 0.2661], ["H", 0.5, 0.3333, 0.2661], ["H", 0.6667, 0.6667, 0.2661], ["H", 0.8333, 0.0, 0.2661], ["H", 0.6667, 0.1667, 0.2661], ["H", 0.8333, 0.5, 0.2661], ["H", 0.0, 0.8333, 0.2661], ["H", 0.0, 0.3333, 0.2661], ["O", 0.784, 0.1634, 0.7691], ["O", 0.1507, 0.7768, 0.8986], ["Mg", 0.155, 0.7915, 0.7496], ["Mg", 0.6483, 0.0855, 0.9333], ["O", 0.5053, 0.378, 0.8878], ["Mg", 0.4912, 0.1915, 0.8725], ["O", 0.8836, 0.4038, 0.8134], ["Y", 0.1592, 0.982, 0.8839], ["O", 0.3346, 0.5736, 0.9054], ["O", 0.6111, 0.175, 0.8335], ["Y", 0.0001, 0.8316, 0.6872], ["Y", 0.7955, 0.6498, 0.7522], ["O", 0.6558, 0.5012, 0.7103], ["O", 0.8453, 0.173, 0.6567], ["O", 0.1881, 0.2161, 0.794], ["O", 0.0162, 0.5057, 0.9632], ["O", 0.6717, 0.8444, 0.6552], ["O", 0.6025, 0.6282, 0.7728], ["O", 0.8261, 0.6605, 0.6578], ["Mg", 0.2218, 0.1448, 0.7541], ["O", 0.8807, 0.131, 0.8474], ["O", 0.6631, 0.727, 0.8921], ["O", 0.6875, 0.2393, 0.9019], ["O", 0.1649, 0.4751, 0.7058], ["O", 0.7665, 0.5741, 0.9221], ["Mg", 0.1794, 0.6559, 0.6884], ["O", 0.9415, 0.9632, 0.9027], ["Mg", 0.7179, 0.7229, 0.8101], ["Mg", 0.0191, 0.9422, 0.7989], ["Y", 0.8283, 0.2986, 0.8611], ["O", 0.8986, 0.5278, 0.87], ["O", 0.3215, 0.1672, 0.9635], ["O", 0.8298, 0.8249, 0.7181], ["Mg", 0.1239, 0.5953, 0.8816], ["O", 0.6443, 0.9724, 0.7189], ["O", 0.3567, 0.3139, 0.7217], ["O", 0.8333, 0.9378, 0.7862], ["Mg", 0.676, 0.3669, 0.8054], ["Mg", 0.3419, 0.4116, 0.8842], ["Y", 0.0246, 0.1692, 0.9288], ["O", 0.9928, 0.661, 0.7176], ["Y", 0.9471, 0.4097, 0.7639], ["Y", 0.4701, 0.7683, 0.7468], ["O", 0.1035, 0.6355, 0.7798], ["Mg", 0.8279, 0.9217, 0.8652], ["Mg", 0.2801, 0.67, 0.802], ["O", 0.0109, 0.0061, 0.6575], ["O", 0.4861, 0.4916, 0.657], ["Mg", 0.4915, 0.6881, 0.9371], ["Y", 0.3837, 0.055, 0.8054], ["Mg", 0.6799, 0.1685, 0.7331], ["Y", 0.9927, 0.6325, 0.825], ["Y", 0.4208, 0.4408, 0.8018], ["Y", 0.8198, 0.7883, 0.9328], ["Y", 0.4922, 0.3093, 0.9347], ["Mg", 0.3256, 0.5159, 0.6767], ["Mg", 0.1787, 0.5017, 0.9391], ["O", 0.1754, 0.8284, 0.6588], ["Y", 0.4789, 0.7446, 0.8718], ["O", 0.664, 0.8185, 0.962], ["Mg", 0.5063, 0.335, 0.6823], ["O", 0.6515, 0.8314, 0.837], ["O", 0.4756, 0.2679, 0.7832], ["O", 0.9023, 0.7307, 0.7952], ["Y", 0.1213, 0.2038, 0.8406], ["O", 0.002, 0.5012, 0.6578], ["O", 0.5132, 0.003, 0.6559], ["O", 0.0094, 0.9529, 0.843], ["O", 0.2158, 0.6793, 0.8423], ["Y", 0.7032, 0.0279, 0.8104], ["O", 0.9842, 0.9922, 0.9625], ["Mg", 0.6791, 0.0093, 0.6753], ["O", 0.6507, 0.5208, 0.8288], ["O", 0.751, 0.4248, 0.7605], ["O", 0.8306, 0.1643, 0.9592], ["O", 0.372, 0.0814, 0.9078], ["O", 0.5021, 0.0119, 0.9643], ["O", 0.1782, 0.2174, 0.8904], ["O", 0.3178, 0.4527, 0.8424], ["O", 0.4525, 0.6199, 0.712], ["O", 0.5343, 0.1959, 0.7137], ["O", 0.0239, 0.3969, 0.9043], ["O", 0.3446, 0.1704, 0.6583], ["Y", 0.8218, 0.4634, 0.6909], ["O", 0.0695, 0.1822, 0.7305], ["Mg", 0.0007, 0.3336, 0.6815], ["Y", 0.6445, 0.6805, 0.6877], ["O", 0.3084, 0.8058, 0.7215], ["O", 0.33, 0.6759, 0.9624], ["O", 0.5179, 0.8835, 0.9099], ["O", 0.1669, 0.3346, 0.6561], ["O", 0.4992, 0.5059, 0.9606], ["Y", 0.8552, 0.4389, 0.9274], ["Mg", 0.5438, 0.3447, 0.7421], ["Mg", 0.6906, 0.5512, 0.8773], ["O", 0.6612, 0.3398, 0.6561], ["O", 0.3194, 0.5524, 0.7733], ["O", 0.3252, 0.6711, 0.656], ["O", 0.3107, 0.1016, 0.8459], ["O", 0.1893, 0.9615, 0.7753], ["Mg", 0.2818, 0.4456, 0.7354], ["O", 0.1461, 0.8276, 0.9642], ["Y", 0.3199, 0.8806, 0.9325], ["O", 0.8632, 0.3108, 0.7145], ["Y", 0.1747, 0.1775, 0.6891], ["Y", 0.3728, 0.9959, 0.6923], ["Y", 0.856, 0.0278, 0.7426], ["O", 0.1825, 0.9988, 0.7122], ["O", 0.6739, 0.3308, 0.9629], ["O", 0.4567, 0.8836, 0.7912], ["O", 0.1628, 0.3351, 0.962]]}, "definitions": "The barrier for holes is the channel's valence edge less the insulator's, and that for electrons is the insulator's conduction edge less the channel's. By our own rule, the glass's valence edge passes over one filled level for every 20 anions, which in oxides usually puts it 0.2 to 0.7 eV under the highest, and with nitrogen can put it further. Its conduction edge passes over up to as many empty levels that are spread over fewer than ten atoms.", "run_times": ["r²SCAN and HSE06 on the channel's crystal (8 atoms): 8 s on 16 vCPUs (Intel Xeon).", "melt, quench and vibrations of the glass with PET-MAD, 6 runs (108 atoms): 1,428 to 1,977 s each on 4 vCPUs (AMD EPYC).", "r²SCAN relaxation of the glass in the DFT code, 6 runs (108 atoms): 84 to 479 s each on 16 vCPUs (AMD EPYC, Intel Xeon).", "levels of the glass in the DFT code, once with HSE06 and twice with dielectric-dependent PBE0, 6 runs (108 atoms): 195 to 563 s each on 16 vCPUs (AMD EPYC, Intel Xeon).", "melt and quench of the insulator on the channel with PET-MAD, 10 runs (279 atoms): 1,160 to 1,906 s each on 16 vCPUs (AMD EPYC).", "r²SCAN relaxation of the stack in the DFT code, 10 runs (375 atoms): 198 to 315 s each on 16 vCPUs (AMD EPYC, Intel Xeon)."]}